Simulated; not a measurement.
{"formula": "ZrPt2Ag", "space_group": "P4/mmm", "property": "electric field gradients and quadrupole couplings", "method": {"name": "r²SCAN", "program": "dft", "known_error": "These runs use's own PAW data, which differ from the ground state's."}, "notes": ["The gradients are for atoms at rest. Vzz is the tensor's principal value of largest size. A coupling is the size of eQVzz/h, for the isotope's tabulated quadrupole moment Q (Stone, IAEA, INDC(NDS)-0833, 2021).", "Spin–orbit coupling is left out, which can move the gradients at and beside Pt. In our tests it moved some heavy elements' by next to nothing, and Bi's in Bi₂Se₃ by over half.", "We haven't compared a gradient at Pt with measurement, so the known error doesn't cover it."], "caution": "Some of these results are doubtful; see the notes after them.", "values": {"sites": {"Zr": {"Vzz_1e21_V_per_m2": 5.11, "asymmetry": 0.0, "isotope": "91Zr", "quadrupole_coupling_size_MHz": 21.7, "highest_NQR_line_MHz": 6.52}, "Pt": {"Vzz_1e21_V_per_m2": -16.7, "asymmetry": 0.0, "Vzz_axis": "along c (towards a neighbouring Pt)"}, "Ag": {"Vzz_1e21_V_per_m2": 10.4, "asymmetry": 0.0}}}, "structure": {"cell": {"a": 3.466, "c": 5.733}, "sites": [["Zr", "1a", 0, 0, 0], ["Pt", "2h", 0.5, 0.5, 0.2511], ["Ag", "1b", 0, 0, 0.5]], "relaxed_in": "r²SCAN", "starting_structure": "a calculated one from the Alexandria database"}, "ground_state": {"method": "r²SCAN", "program": "dft", "energy_above_hull_meV_per_atom": 75, "magnetic_order": "none"}, "notes_on_the_results": {"notes": ["By Löwdin's projections in the DFT code, Pt's d orbitals hold 9.04 electrons, and dxy + dx²−y² − (dxz + dyz)/2 − dz² is +0.09, with z along the axis of Vzz. These counts move charge from anions to cations, so they compare only between sites with like neighbours, and to about 0.03 electron. A positive imbalance makes Vzz more positive, but uneven p orbitals, which aren't counted, often outweigh it.", "The gradient at Pt is what is left of large parts that cancel.", "At Zr and Ag, a coarser mesh of k-points may change the gradient by up to a quarter, or by 0.04 × 10²¹ V/m² where it is small."]}, "run_times": {"this_property": ["r²SCAN single point with electric field gradients (4 atoms, 14,336 k-points): 98 s on 4 vCPUs (Intel Xeon).", "r²SCAN single point with electric field gradients on a coarser k-mesh as a check (4 atoms, 5,600 k-points): 57 s on 4 vCPUs (Intel Xeon).", "r²SCAN single point (4 atoms, 3,072 k-points): 35 s on 4 vCPUs (Intel Xeon).", "Together these used 13 vCPU-minutes."]}}